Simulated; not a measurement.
{"formula": "Ti2Bi", "space_group": "Cmcm", "property": "magnetic ground state among collinear orders", "method": {"name": "r²SCAN", "program": "dft", "known_error": "On metals with no moment on V to Ni or in an f shell in our tests, it told rightly whether a magnet has a net moment or is an antiferromagnet in 4 of 7, gave moments to 7 of 18 that have no magnetic order, and made weak magnets' moments several times too large. Its competing phases and elements may have used any of our builds. Put on one zero, their energies agreed within 0.13 meV per atom in nine of ten, but about one magnetic run in fifty ended in another state."}, "notes": ["The moments are spins alone, and a site's is that within a sphere whose radius is about 0.4 of its atom's shortest bond.", "A label such as Ti1 counts that element's sites, in the structure's order.", "The values with spin–orbit coupling rest on a further run, with no atom moved and the spins started along c. All the others leave it out.", "r²SCAN can give a metal moments that are too large, or that the real one lacks, and can choose the wrong order."], "caution": "Some of these results are doubtful; see the notes after them.", "values": {"magnetic_order": "antiferromagnetic", "kind_of_order_is_decided_in_this_method": true, "net_moment_μB_per_formula_unit": 0.0, "site_moments_μB": {"Ti1": [0.89, -0.89], "Ti2": [0.45, -0.45]}, "with_spin_orbit": {"sizes_of_spin_moments_μB": {"Ti": {"from": 0.43, "to": 0.91}}}, "without_it_on_the_same_k_points": {"sizes_of_spin_moments_μB": {"Ti": {"from": 0.43, "to": 0.88}}}, "list_of_orders": [{"order": "the ground state's order (spins opposed in half of the Ti1–Ti2 pairs at 2.93 Å, half of the Ti2–Ti2 pairs at 2.97 Å, none of the Ti1–Ti1 pairs at 3.05 Å and half at 5.70 Å)", "energy_meV_per_magnetic_atom": -9.0}, {"order": "spins opposed in half of the Ti1–Ti2 pairs at 2.93 Å, half of the Ti2–Ti2 pairs at 2.97 Å, all of the Ti1–Ti1 pairs at 3.05 Å and half at 5.70 Å", "energy_meV_per_magnetic_atom": -1.0}, {"order": "parallel spins (0.2 to 0.6 μB on Ti)", "energy_meV_per_magnetic_atom": 0}, {"order": "spins opposed in all of the Ti1–Ti2 pairs at 2.93 Å, none of the Ti2–Ti2 pairs at 2.97 Å, all of the Ti1–Ti1 pairs at 3.05 Å and none at 5.70 Å (0.3 to 0.7 μB on Ti)", "energy_meV_per_magnetic_atom": 0.9}]}, "structure": {"cell": {"a": 3.725, "b": 13.799, "c": 4.584}, "sites": [["Ti", "4c", 0, 0.0748, 0.25], ["Ti", "4c", 0, 0.7382, 0.25], ["Bi", "4c", 0, 0.399, 0.25]], "relaxed_in": "r²SCAN", "starting_structure": "a calculated one from the Open Quantum Materials Database"}, "ground_state": {"method": "r²SCAN", "program": "dft", "energy_above_hull_meV_per_atom": 72}, "notes_on_the_results": {"notes": ["By their coarse meshes of k-points, the list's energies can be several meV off.", "The crystal lies 72 meV per atom above another structure of this formula, one from the Materials Project in space group I4/mmm.", "Spins are opposed in half of the Ti1–Ti2 pairs at 2.92 Å and in half of the Ti2–Ti2 pairs at 2.97 Å.", "This is the lowest state found from 22 collinear starts. The list's distances and energies, per Ti, are from rougher runs with fewer k-points, on the structure relaxed from parallel spins. With the two compared states relaxed and with the full k-points, this state lies 13.2 meV per Ti below parallel spins. The list leaves out further states, from +8.5 up.", "In its magnetic order, a distortion strains the crystal by up to 1.0% and shifts atoms by up to 0.01 Å, which is averaged out in the structure that is given."]}}